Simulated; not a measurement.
{"formula": "YIrAl4", "space_group": "Cmcm", "property": "plasma frequency and Fermi velocity", "method": {"name": "r²SCAN", "program": "The DFT code and BoltzTraP2 26.3.1", "known_error": "In our tests on 28 metals, its plasma frequencies missed the measured ones by 13% in the median and were mostly too high, most of all in the magnets Fe and FeSn, at 1.7 and 2.6 times the measured."}, "notes": ["BoltzTraP2 interpolated the bands from 436 irreducible k-points. The sums over the Fermi surface are at 300 K, without spin–orbit coupling. The plasma frequency is Drude's, unscreened. All electrons are taken to have one mean free path λ, which isn't calculated. Correlations that make electrons heavier are left out."], "structure": {"cell": {"a": 4.157, "b": 15.74, "c": 6.688}, "sites": [["Y", "4c", 0, 0.38, 0.25], ["Ir", "4c", 0, 0.7238, 0.25], ["Al", "4a", 0, 0, 0], ["Al", "4c", 0, 0.5709, 0.25], ["Al", "8f", 0, 0.1867, 0.0528]], "relaxed_in": "r²SCAN", "starting_structure": "a calculated one from the Alexandria database"}, "values": {"plasma_frequency_eV": 4.52, "rms_fermi_velocity_1e5_m_per_s": 7.16, "resistivity_times_mean_free_path_1e-16_ohm_m2": 18.0, "lowest_plasma_frequency_eV": 2.71, "highest_plasma_frequency_eV": 5.6, "resistivity_times_mean_free_path_along_best_axis_1e-16_ohm_m2": 11.5, "resistivity_times_mean_free_path_along_worst_axis_1e-16_ohm_m2": 42.8}, "ground_state": {"method": "r²SCAN", "program": "dft", "energy_above_hull_meV_per_atom": 102, "magnetic_order": "none"}, "notes_on_the_results": {"notes": ["The plasma frequency is 5.60 eV along a, 4.77 along c and 2.71 along b, with a root mean square of 4.52. On their own k-mesh, these sums have 0.28 states per eV and atom at the Fermi level.", "The resistivity times λ is 11.5 × 10⁻¹⁶ Ω m² along a, 17.7 along c and 42.8 along b, with a harmonic mean of 18.0."]}, "run_times": {"this_property": ["r²SCAN single point with band energies, 5 runs (12 atoms, 240 k-points): from 8 s (bands at 80 k-points) to 16 s (bands at 320 k-points) on 16 vCPUs (AMD EPYC), summing to 62 s.", "BoltzTraP2, band interpolation and Boltzmann transport, 3 runs (12 atoms, 6 bands): from 5 s (80 irreducible k-points) to 9 s (436 irreducible k-points) on 4 vCPUs (AMD EPYC), summing to 20 s.", "Together these used 18 vCPU-minutes."]}}